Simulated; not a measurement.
{"formula": "Na3(NO3)(SO4)·H2O", "space_group": "P2_1/m", "property": "spin–orbit splittings at the band edges", "method": {"name": "r²SCAN with spin–orbit coupling", "program": "dft", "known_error": "In our tests on 11 semiconductors with no atom heavier than tellurium, r²SCAN's split-off energies were typically 5% under the measured ones (in Carrier and Wei, arXiv:cond-mat/0403409), while its gaps are usually too narrow, and its spin splittings have had only one test against measurement (Sakano et al., arXiv:1205.3005)."}, "notes": ["The bands, and so the gap, were made self-consistent with spin–orbit coupling, with no atom moved.", "The crystal has an inversion, which with time reversal keeps every level twofold, so no band's spins are split.", "Coordinates of k are in the reciprocal axes of the conventional cell.", "The remaining notes are on the crystal's structure and ground state.", "The gap in r²SCAN+rVV10 is typically 20 to 30% too narrow, by our tests."], "values": {"r²SCAN_gap_without_the_coupling_eV": 3.82, "r²SCAN_gap_with_the_coupling_eV": 3.82, "valence_top_at": "near k = (0, 0, 0.46)", "conduction_bottom_at": "near k = (0, 0.42, 0.5)", "valence_spin_splitting_meV": 0, "valence_spin_splitting_coefficient_α_eV_Å": 0, "conduction_spin_splitting_meV": 0, "conduction_spin_splitting_coefficient_α_eV_Å": 0}, "structure": {"cell": {"a": 5.096, "b": 6.848, "c": 10.501, "beta": 102.79}, "sites": [["Na", "2e", 0.229, 0.25, 0.4013], ["Na", "4f", 0.3672, 0.0031, 0.7257], ["N", "2e", 0.0692, 0.25, 0.1194], ["H", "2e", 0.3202, 0.25, 0.9416], ["H", "2e", 0.6277, 0.25, 0.9407], ["S", "2e", 0.829, 0.25, 0.58], ["O", "2e", -0.0043, 0.25, 0.9978], ["O", "2e", 0.1277, 0.25, 0.6019], ["O", "2e", 0.3152, 0.25, 0.172], ["O", "2e", 0.4475, 0.25, 0.8848], ["O", "2e", 0.717, 0.25, 0.436], ["O", "2e", 0.8987, 0.25, 0.189], ["O", "4f", 0.2592, 0.5736, 0.3608]], "relaxed_in": "r²SCAN+rVV10", "starting_structure": "a calculated one from the Materials Project"}, "ground_state": {"method": "r²SCAN+rVV10", "program": "dft", "energy_above_hull_meV_per_atom": 4, "magnetic_order": "none"}, "notes_on_the_results": {"notes": ["Without the coupling, neither edge is a threefold level that lies clear of the other bands, so no split-off energy is given."]}, "run_times": {"this_property": ["r²SCAN single point (30 atoms, 30 k-points): 13 s on 4 vCPUs (Intel Xeon).", "r²SCAN single point (30 atoms, 108 k-points): 8 s on 16 vCPUs (Intel Xeon).", "r²SCAN single point with band energies, 2 runs (30 atoms, 30 k-points): 7 s (bands at 29 k-points) and 21 s (bands at 78 k-points) on 16 vCPUs.", "r²SCAN single point with band energies (30 atoms, 30 k-points, bands at 8 k-points): 16 s on 4 vCPUs (Intel Xeon).", "r²SCAN+SOC single point with band energies (30 atoms, 30 k-points, with a search for the band edges over many further k-points): 24 s on 16 vCPUs (Intel Xeon).", "Together these used 18 vCPU-minutes."]}}